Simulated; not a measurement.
{"formula": "Sr2VWO6", "space_group": "C2/m", "property": "Bader charges", "method": {"name": "r²SCAN+U (U = 1 eV on V and 3 eV on W), with Bader's analysis of the density", "program": "our DFT code", "known_error": "In our tests on over 100 crystals, our DFT code's and VASP's mean charges of an element differed by 0.01 e in the median, and by about 0.3 e at most, in perchlorates, where our DFT code's match a calculation with all the electrons."}, "notes": ["A Bader charge is not an oxidation state: in a salt it's usually smaller, and in an alloy it also counts how the atoms share the space.", "Our own script averages the atoms' charges, and gives any maximum of the density on a bond between two like atoms of a non-metal or metalloid to those atoms.", "The values leave out spin–orbit coupling.", "The remaining notes are on the crystal's structure and ground state.", "The crystal's structure is within 0.1 Å of space group I4/m.", "The gap in r²SCAN+U may be too narrow, but a U on Mo or W can also open a gap in a crystal that is really a metal.", "The magnetic orders were compared without spin–orbit coupling, which is strong on W, and can change which is lowest.", "r²SCAN+U can choose the wrong magnetic order, or give one to a crystal that really has none.", "With a U, an order of the d orbitals can distort a crystal far more than it really does."], "caution": "The crystal's structure or ground state is in some doubt; see the notes after the results.", "structure": {"cell": {"a": 7.858, "b": 7.977, "c": 5.552, "beta": 134.95}, "sites": [["Sr", "4g", 0, 0.2488, 0], ["V", "2c", 0, 0, 0.5], ["W", "2d", 0, 0.5, 0.5], ["O", "4h", 0, 0.2497, 0.5], ["O", "4i", 0.2186, 0, 0.998], ["O", "4i", 0.2885, 0, 0.5591]], "relaxed_in": "r²SCAN+U (U = 1 eV on V and 3 eV on W)", "starting_structure": "a calculated one from the Alexandria database"}, "values": {"mean_charges_e": {"Sr": 1.63, "V": 1.95, "W": 2.84, "O": -1.34}, "mean_basin_volumes_Å3": {"Sr": 15.7, "V": 7.7, "W": 9.3, "O": 12.5}}, "ground_state": {"method": "r²SCAN+U", "program": "our DFT code", "energy_above_hull_meV_per_atom": 0, "magnetic_order": "antiferromagnetic"}, "notes_on_the_results": {"notes": ["The remaining notes are on the crystal's structure and ground state.", "The crystal's relaxation began in space group P2_1/c with 20 atoms in the primitive cell, and ended within 0.03 Å of the higher symmetry of space group C2/m.", "The lowest calculated mixture of competing phases rests on the fitted energy of W, with which that metal's compounds are usually off by 0.1 eV for each of its atoms, and seldom by over 0.3. Alloys and other metal-rich compounds of W are left out in r²SCAN+U, and one of them might lower the mixture."]}, "run_times": {"this_property": ["Our DFT code, r²SCAN+U single point with Bader charges (40 atoms, 90 k-points, spin-polarised): 1.7 min on 16 vCPUs (AMD EPYC)."]}}